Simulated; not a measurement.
{"property": "migration barrier of a dopant or an impurity", "host": "ZnO", "host_structure": "wurtzite", "guest": "Mg", "defect": "interstitial Mg", "charge": 2, "unpaired_electrons": 0, "choice_of_charge": "Only this charge was tried. It needn't be the stable one at a given Fermi level.", "definition": "The highest point of the lowest path that was found on which the guest can travel without end in at least one direction, counted from the defect's lowest form (a form is a relaxed local minimum), at a fixed charge and spin. As for diffusion in equilibrium, the path needn't pass through that form, though a guest that starts there has to get out of it first. The guest may take a host atom's site while that atom stays beside it (within 3.3 Å for the lowest form, unless the path has a lower one, and about 4.7 Å on the way, or 0.3 Å more in the larger cell). It leaves out the energy to form the defect, and any trapping at others.", "method": "Plane-wave PAW DFT in our DFT code, on the host's r²SCAN lattice, with the supercell fixed and all atoms free. Forms were relaxed from many starts and joined by climbing-image elastic bands, in r²SCAN at 420 eV, in 96 sites with one mean-value k-point. The search then went on from its low forms and hops in 300 sites with one mean-value k-point. In all it took 130 relaxations and 101 bands in r²SCAN. r²SCAN's barrier is from single points on the deciding structures, at 520 eV with 2×2×2 k-points. HSE06's adds to each of those the change from r²SCAN to HSE06 in the 96-site cell, where both relaxed the forms and the bands. HSE06 had no search of its own. The barrier has no spin polarisation. Single points at 420 eV, with the searches' k-points, then tested the lowest form and the highest saddle against r²SCAN's triplet and, if that lay under 2.5 eV above, against a start with opposite spins. Warnings about magnetism can come from those. A charged cell has a uniform background, and no correction, which would nearly cancel in a barrier. There is no zero-point, thermal, spin–orbit or added dispersion term.", "known_errors": "Against measured barriers of interstitials, r²SCAN missed 13 in covalent semiconductors, mostly silicon, by 0.11 eV on average (at worst 0.75 too low); 5 of H, Li and He in TiO₂, SnO₂ and In₂O₃ by 0.42 eV on average (at worst 1.15 too low); and 10 loosely measured ones, most in nitrides, by 0.43 eV on average (at worst 1.15 too low). HSE06 did about as well. None was of a halogen or in HfO₂, ZrO₂ or Al₂O₃, and a measured barrier can include trapping or be along a harder direction. The search can miss a lower form or path. A second one, with other random starts and twice the effort, moved 3 of 97 barriers by over 0.1 eV. VASP, on the same structures, came within 0.02 eV of 18 r²SCAN barriers of closed-shell defects in hosts with a gap, on average, and 0.11 at worst.", "migration_barrier_eV": {"r2SCAN": 0.9, "HSE06": 0.97}, "r2SCAN_barrier_is_for_travel": "within the (0 0 1) plane", "directions": {"about": "These are r²SCAN's as relaxed, and those by extent count from form A. Directions and planes are in the conventional cell, and stand for their equivalents, which together may span more dimensions than one path does. All but the lowest had a lighter search, and so are upper bounds.", "r2SCAN_barriers_by_extent_of_travel_eV": {"within the (0 0 1) plane": 0.9, "in all three dimensions": 1.0}}, "path": {"about": "Structures and energies here are r²SCAN's as relaxed, before the final single points, and energies count from form A. A letter stands for all of a form's copies by symmetry, and a hop may be taken either way. Up to five of the lowest forms are listed, with those on the path. Other atoms than those named may lie well off their sites.", "forms": {"A": {"r2SCAN_energy_eV": 0.0, "is": "Mg between the sites. Nearest to the guest are 6 O at 2.03 to 2.21 Å and 3 Zn at 2.43 Å."}, "B": {"r2SCAN_energy_eV": 0.06, "is": "Mg between the sites. Nearest to the guest are 5 O at 1.95 to 2.18 Å and 1 O at 2.41 Å."}, "C": {"r2SCAN_energy_eV": 0.19, "is": "Mg on a site of Zn, with a displaced Zn atom 2.7 Å from it. Nearest to the guest are 4 O at 1.92 to 2.03 Å."}, "D": {"r2SCAN_energy_eV": 0.27, "is": "Mg 0.3 Å from a site of Zn, with a displaced Zn atom 2.5 Å from it. Nearest to the guest are 4 O at 1.88 to 2.07 Å."}, "E": {"r2SCAN_energy_eV": 0.29, "is": "Mg 0.9 Å from a site of Zn, with a displaced Zn atom 2.6 Å from it. Nearest to the guest are 4 O at 1.88 to 2.07 Å."}}, "hops": [{"hop": 1, "between": ["A", "D"], "largest_moves": "Zn by 2.2 Å and Mg by 2.1 Å", "r2SCAN_energies_along_it_eV": [0.0, 0.21, 0.48, 0.76, 0.9, 0.54, 0.27], "is_the_highest": true}], "a_sequence_of_hops_that_repeats": [1, 1], "at_the_highest_saddle": "Nearest to the guest are 3 O at 1.87 to 1.98 Å."}, "r2SCAN_as_relaxed_by_sites_in_the_supercell_eV": {"96": 0.88, "300": 0.9, "96, for the larger cell's form and saddle": 0.88}, "structures": {"about": "The cells are the host's r²SCAN ones. The atoms are those within 4.5 Å of the guest, in Å from it, as r²SCAN relaxed them. The saddle needn't lie beside the lowest form.", "space_group": "P6_3mc (186)", "conventional_cell_ang": [[3.235, 0.0, 0.0], [-1.618, 2.802, 0.0], [0.0, 0.0, 5.211]], "supercell_ang": [[0.0, 0.0, -15.634], [8.088, -14.008, 0.0], [-8.088, -14.008, 0.0]], "lowest_form": ["Mg 0.00 0.00 0.00", "O 0.00 1.76 1.01", "O 1.52 -0.88 1.01", "O -1.52 -0.88 1.01", "O -1.50 0.87 -1.38", "O 0.00 -1.73 -1.38", "O 1.50 0.87 -1.38", "Zn -1.89 -1.09 -1.06", "Zn 0.00 2.19 -1.06", "Zn 1.90 -1.09 -1.06", "Zn 1.72 0.99 1.85", "Zn -1.72 0.99 1.86", "Zn 0.00 -1.99 1.86", "Zn -3.22 1.86 -0.86", "Zn 0.00 -3.72 -0.86", "Zn 3.22 1.86 -0.86", "O -3.25 1.88 1.11", "Zn -1.62 0.93 -3.44", "O 3.25 1.88 1.11", "Zn 1.62 0.93 -3.44", "Zn 0.00 -1.87 -3.44", "O 0.00 -3.76 1.11", "Zn 0.00 3.70 1.72", "Zn 3.21 -1.85 1.72", "Zn -3.21 -1.85 1.72", "O 1.62 0.93 3.77", "O 0.00 -1.86 3.77", "O -1.61 0.93 3.77", "O -3.42 -1.98 -1.58", "O 0.00 3.95 -1.58", "O 3.42 -1.98 -1.58", "O 1.64 -0.94 -4.01", "O 0.00 1.89 -4.01", "O -1.64 -0.94 -4.01"], "highest_saddle": ["Mg 0.00 0.00 0.00", "O -0.88 -1.36 -0.93", "O 1.01 1.50 -0.75", "O 0.97 -0.29 1.70", "Zn 2.46 0.37 0.48", "Zn -2.55 -0.44 -0.32", "O -2.15 1.44 -0.83", "Zn -0.67 2.63 -0.25", "O -2.17 -0.36 1.65", "Zn -0.67 -1.38 2.45", "O 2.67 -1.17 -0.79", "O -0.64 2.44 1.71", "Zn 0.93 1.61 2.51", "Zn -0.69 -1.32 -2.89", "Zn -0.67 -3.20 -0.27", "Zn 0.98 1.50 -2.81", "O 0.95 -0.35 -3.42", "Zn -2.27 1.50 2.36", "O -0.64 -3.17 1.72", "Zn 2.63 2.68 -0.36", "Zn 2.58 -1.40 2.47", "O 2.59 2.32 1.64", "Zn -2.25 1.50 -2.86", "Zn 2.56 -1.26 -2.79", "Zn 2.57 -3.09 -0.25", "O -2.29 -0.36 -3.49", "O -0.63 2.45 -3.43", "O 0.98 -4.06 -0.87", "O -4.04 -1.37 -0.96", "O 4.11 -0.33 1.63", "O 2.58 -3.17 1.73", "O 4.16 1.48 -0.83"]}, "warnings_in_any_run_including_those_set_aside": {"cutoff_below_recommended": "The cutoff of 420 eV is below the recommended 500 eV.", "barrier_in_doubt": "The path is highest at an end point, so it has no barrier, to the accuracy of force_tolerance.", "neb_end_point": "The first end point is at least 0.052 eV higher than another geometry on the same side of the energy maximum, so the barrier from this end point is underestimated.", "lost_moment": "An atom or the cell lost its initial magnetic moment."}, "run_times": ["a first look at one charge, with several r²SCAN relaxations side by side, in our DFT code (97 atoms): 160 s on 16 vCPUs (AMD EPYC).", "a stretch of the search, which is many r²SCAN relaxations and elastic bands, in our DFT code, 6 runs (97 to 301 atoms): 439 to 7,244 s each on 16 vCPUs (AMD EPYC).", "r²SCAN single point, in our DFT code, 2 runs (97 atoms): 18 to 23 s each on 16 vCPUs (AMD EPYC).", "r²SCAN single point, at the higher cutoff and on the finer mesh, in our DFT code, 6 runs (301 atoms): 428 to 835 s each on 16 vCPUs (AMD EPYC).", "relaxations in r²SCAN and then in HSE06, in our DFT code, 3 runs (97 atoms): 89 to 101 s each on 16 vCPUs (AMD EPYC).", "elastic bands in r²SCAN and then in HSE06, with their ends' relaxations, in our DFT code, 3 runs (97 atoms): 440 to 483 s each on 16 vCPUs (AMD EPYC).", "HSE06 single point, in our DFT code (97 atoms): 96 s on 16 vCPUs (AMD EPYC).", "r²SCAN single points that test a closed shell against spin-polarised states, in our DFT code (301 atoms): 950 s on 16 vCPUs (AMD EPYC).", "r²SCAN and HSE06 single points that test a closed shell against spin-polarised states, in our DFT code, 2 runs (97 atoms): 418 to 492 s each on 16 vCPUs (AMD EPYC)."]}